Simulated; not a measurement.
{"property": "hyperfine couplings of a paramagnetic defect, as ESR and ENDOR would see them", "host": "diamond", "formula": "C", "defect": "Be on a site of C next to Mg on a site of C", "symbol": "Be_C–Mg_C", "charge": 0, "spin_S": "1", "method": "Every coupling is calculated by DFT, and not measured, in the plane-wave PAW program VASP 6.6.1 (a patched build), with the tensors as in Szász, Hornos, Marsman and Gali (Phys. Rev. B 88, 075202). Each is under its method's name: the screened hybrid HSE06; DD-PBE0, an unscreened hybrid with a share of 1/ε∞ = 0.173 of exact exchange (with ε∞ from r²SCAN in our DFT code); the meta-GGA r²SCAN; or the GGA PBEsol. With less exact exchange a trapped carrier tends to spread further. The cell has 216 sites, on r²SCAN's lattice from our DFT code, with the Γ point alone, a cutoff of 405 eV and the PAW files Be_sv, C and Mg_pv. The starting structure and the spin came from an earlier search over sites, shapes and spins, in r²SCAN and HSE06 in our DFT code. HSE06 relaxed it at that spin, aiming at forces under 0.05 eV/Å. Each method was then made self-consistent at that one structure and spin, from HSE06's orbitals. The contact term includes VASP's perturbative term for the core's polarisation at C, which VASP finds with a GGA's potential in every method. It leaves out the frozen core's polarisation at Mg. The calculation is scalar-relativistic, with no spin–orbit coupling, and so has no g shift and no orbital term. It has no vibrations either. Nuclear spins, moments and abundances are from EasySpin's table, after Stone (IAEA INDC(NDS)-0658 and 0650).", "lab_check": "For nuclei other than transition-metal guests' own, the method passed its check against 73 measured couplings of 45 centres: HSE06's median error in a coupling's size was 7%, with 65 within 30%. DD-PBE0's was 7%, r²SCAN's 10% and PBEsol's 19%. HSE06's median error in 16 measured quadrupole couplings' sizes was 8%, and 58 of 71 centres had the point group of their source's model. Signs weren't checked, and many of the measured values were read from abstracts or from others' tables. Another 8 measured centres have no finished calculation.", "known_error": "In tests in HSE06 on a few centres, the largest coupling of the atom with the most spin changed by up to 7% in a cell twice as large (5 centres, in SiC, AlN, Si₃N₄ and HfO₂), by up to 3% with a higher cutoff and finer grids (9 centres), and by under 1% when relaxed further (10). In the first two of those tests, weaker couplings changed by up to 11% and 6%. All of those were at the Γ point. For five more centres in smaller cells of InGaZnO₄, In₂O₃ and ZnO, three of them at a mean-value point, the higher cutoff and finer grids changed none by over 4%. In narrower gaps the spin reaches further, and the errors are larger: for Se⁺ in Si, in PBEsol, 512 sites on a mesh changed the nearest Si's coupling by about 20%, and a weaker one by over a factor of two. Each PAW file was tested on a few small radicals or free ions, against all-electron X2C in PySCF in the same functional, with the coupling's operator by our own code. Each isotope below has VASP's error in a for the worst test with s-like spin, and for the worst with pure p or d spin, whose a comes from polarisation alone, where there was such a test. Those errors are percentages of the all-electron HSE06 value, and a positive one lies on the side away from zero. With p or d spin, much of r²SCAN's and PBEsol's difference from HSE06 in a is this error in the core's treatment, so b and the atoms' spins compare the functionals more fairly. The field gradients weren't tested in that way. Quadrupole couplings of B, Zn, Ga, Ge and In may be somewhat off. Searching 61 defects again, with three times the random moves, found a lower state at 7 of their 183 stable charges (4%).", "definitions": "Couplings are for H = S·A·I, with the state's whole spin S, and include the sign of the isotope's magnetic moment. The isotropic part a is the contact term. The axial part b is half of the dipolar principal value of largest size, so an axial tensor has a + 2b along its axis and a − b across it. At g = 2, 28.0 MHz splits a line by 1 mT. Vzz is the electric field gradient's principal value of largest size, and η is |Vxx − Vyy|/|Vzz|. In the methods other than HSE06, b and Vzz are from the principal values whose axes lie nearest to HSE06's. An atom's spin is the net spin, in electrons, of all the space that is nearer to it than to any other atom, so a vacancy's is shared among its neighbours. The parts by angular momentum are those within its PAW sphere, which misses much of a diffuse orbital and can take in some of a neighbour's. Places are in Å from the defect's middle. They and the axes are in the Cartesian frame of the primitive cell below. A small v is a vacancy.", "notes": ["The quadrupole coupling of Be may be somewhat too large, through its PAW file.", "In r²SCAN the a of Be is a little rough. "], "structure_in_HSE06": {"in_words": "One Be lies 0.93 Å from a 4-fold site of C, with 6 C at 1.63 to 1.89 Å and 1 Mg at 1.90 Å. One Mg lies 0.57 Å from a 4-fold site of C, with 1 Be at 1.90 Å and 6 C at 2.00 to 2.18 Å. Those two atoms are 1.90 Å apart.", "atoms_as_element_x_y_z_spin": ["Be 0.55 -0.55 0.55 0.00", "Mg -0.55 0.55 -0.55 0.10", "C 0.96 0.98 0.97 0.01", "C -0.98 -0.97 0.97 0.01", "C 0.96 -0.97 -0.97 0.01", "C 1.83 0.02 1.83 0.00", "C -0.02 -1.83 1.83 0.00", "C 1.83 -1.83 -0.02 0.00", "C -1.88 -0.12 -1.88 0.44", "C 0.12 1.88 -1.88 0.44", "C -1.88 1.88 0.12 0.44"]}, "spin_on_all_atoms_by_element": {"HSE06": {"Be": 0.0, "C": 1.9, "Mg": 0.1}, "DD-PBE0": {"Be": 0.01, "C": 1.9, "Mg": 0.1}, "r²SCAN": {"Be": 0.01, "C": 1.91, "Mg": 0.09}, "PBEsol": {"Be": 0.01, "C": 1.9, "Mg": 0.1}}, "isotopes": {"²⁵Mg": {"I": "5/2", "γ/2π_MHz/T": -2.608, "Q_barn": 0.199, "natural_abundance_percent": 10.0, "tests_on_radicals": {"with s-like spin": {"all_electron_a_in_HSE06_MHz": -177, "VASP's_error_percent": {"HSE06": 0, "r²SCAN": -6, "PBEsol": 0}}, "VASP's_error_in_b_in_HSE06_percent": 1}}, "⁹Be": {"I": "3/2", "γ/2π_MHz/T": -5.983, "Q_barn": 0.0529, "natural_abundance_percent": 100.0, "tests_on_radicals": {"with s-like spin": {"all_electron_a_in_HSE06_MHz": -180, "VASP's_error_percent": {"HSE06": 0, "r²SCAN": -8, "PBEsol": 1}}, "VASP's_error_in_b_in_HSE06_percent": -4}}, "¹³C": {"I": "1/2", "γ/2π_MHz/T": 10.708, "natural_abundance_percent": 1.07, "tests_on_radicals": {"with s-like spin": {"all_electron_a_in_HSE06_MHz": 288, "VASP's_error_percent": {"HSE06": 1, "r²SCAN": 9, "PBEsol": 5}}, "with pure p spin": {"all_electron_a_in_HSE06_MHz": 83.2, "VASP's_error_percent": {"HSE06": 5, "r²SCAN": 40, "PBEsol": 19}}, "VASP's_error_in_b_in_HSE06_percent": 3}}}, "about_the_shells": "No symmetry was imposed on the runs. The approximate point group has those of the crystal's operations that keep the nearby atoms within 0.07 Å (0.2 Å in a flexible network, if its bonds match), and the main spins and their couplings within 15%, in HSE06 or on a mesh if one was run. Spins and tensors are averaged over it, since the supercell and its k-point often have less symmetry than the defect. Where they split like nuclei by more than that, the group found is too low. A shell is the nuclei of one element that lie about as far from the defect's middle and whose principal values match within about 5% of the largest, by symmetry or by chance. Its values are their mean, and its place, neighbours and axis are those of one of them. Only the defect's own atoms, those with the most spin and the most strongly coupled are given, and none that lies nearly as close to the defect's image in the next cell. The values are for one frozen structure, whose spin can be gathered on fewer atoms than ESR finds. A real centre that hops or tunnels between like distortions shows their average, and one on another of the host's sites may differ.", "approximate_point_group": "C3v", "shells": [{"nucleus": "²⁵Mg", "count": 1, "role": "the defect's own", "place_Å": "-0.55 0.55 -0.55", "from_the_nearest_atom_with_the_most_spin_Å": 2.0, "neighbours": "1 Be at 1.90 Å and 6 C at 2.00 to 2.18 Å", "spin_on_each_atom": {"HSE06": 0.095, "DD-PBE0": 0.096, "r²SCAN": 0.089, "PBEsol": 0.095}, "spin_in_its_sphere_in_HSE06": {"s": -0.01, "p": 0.034, "d": 0.036}, "isotropic_a_MHz": {"HSE06": 12.7, "DD-PBE0": 10.9, "r²SCAN": 9.02, "PBEsol": 5.27}, "axial_b_MHz": {"HSE06": 1.61, "DD-PBE0": 1.52, "r²SCAN": 1.41, "PBEsol": 1.27}, "principal_values_in_HSE06_MHz": [15.9, 11.1, 11.1], "axis_of_b_in_HSE06": "-0.58 0.58 -0.58", "quadrupole_coupling_eQVzz/h_MHz": {"HSE06": -17.4, "DD-PBE0": -16.8, "r²SCAN": -17.1, "PBEsol": -14.4}, "η_in_HSE06": 0.0}, {"nucleus": "⁹Be", "count": 1, "role": "the defect's own", "place_Å": "0.55 -0.55 0.55", "from_the_nearest_atom_with_the_most_spin_Å": 3.47, "neighbours": "6 C at 1.63 to 1.89 Å and 1 Mg at 1.90 Å", "spin_on_each_atom": {"HSE06": 0.004, "DD-PBE0": 0.005, "r²SCAN": 0.006, "PBEsol": 0.01}, "spin_in_its_sphere_in_HSE06": {"s": -0.001, "p": 0.005}, "isotropic_a_MHz": {"HSE06": 0.59, "DD-PBE0": 0.55, "r²SCAN": 0.64, "PBEsol": 0.5}, "axial_b_MHz": {"HSE06": -0.12, "DD-PBE0": -0.11, "r²SCAN": -0.09, "PBEsol": -0.05}, "principal_values_in_HSE06_MHz": [0.71, 0.71, 0.35], "axis_of_b_in_HSE06": "0.58 -0.58 0.58", "quadrupole_coupling_eQVzz/h_MHz": {"HSE06": 1.91, "DD-PBE0": 1.89, "r²SCAN": 1.84, "PBEsol": 1.83}, "η_in_HSE06": 0.0}, {"nucleus": "¹³C", "count": 3, "role": "the one with the most spin in HSE06", "place_Å": "-1.88 -0.12 -1.88", "neighbours": "3 C at 1.49 to 1.51 Å and 1 Mg at 2.00 Å", "spin_on_each_atom": {"HSE06": 0.44, "DD-PBE0": 0.427, "r²SCAN": 0.42, "PBEsol": 0.381}, "spin_in_its_sphere_in_HSE06": {"s": 0.025, "p": 0.279}, "isotropic_a_MHz": {"HSE06": 57.2, "DD-PBE0": 52.2, "r²SCAN": 62.1, "PBEsol": 39.8}, "core's_part_of_a_in_HSE06_MHz": -29.7, "axial_b_MHz": {"HSE06": 25.7, "DD-PBE0": 25.0, "r²SCAN": 25.3, "PBEsol": 22.0}, "principal_values_in_HSE06_MHz": [109, 31.6, 31.2], "axis_of_b_in_HSE06": "0.56 0.60 0.56"}, {"nucleus": "¹³C", "count": 6, "place_Å": "-3.57 -1.81 -1.77", "from_the_nearest_atom_with_the_most_spin_Å": 2.39, "neighbours": "4 C at 1.53 to 1.54 Å", "spin_on_each_atom": {"HSE06": 0.033, "DD-PBE0": 0.033, "r²SCAN": 0.035, "PBEsol": 0.033}, "spin_in_its_sphere_in_HSE06": {"s": 0.004, "p": 0.022}, "isotropic_a_MHz": {"HSE06": 11.8, "DD-PBE0": 11.4, "r²SCAN": 12.9, "PBEsol": 10.1}, "core's_part_of_a_in_HSE06_MHz": -2.22, "axial_b_MHz": {"HSE06": 2.34, "DD-PBE0": 2.33, "r²SCAN": 2.45, "PBEsol": 2.24}, "principal_values_in_HSE06_MHz": [16.5, 9.53, 9.41], "axis_of_b_in_HSE06": "0.61 0.63 0.47"}, {"nucleus": "¹³C", "count": 3, "place_Å": "0.01 3.57 -3.56", "from_the_nearest_atom_with_the_most_spin_Å": 2.38, "neighbours": "4 C at 1.53 to 1.55 Å", "spin_on_each_atom": {"HSE06": 0.03, "DD-PBE0": 0.03, "r²SCAN": 0.032, "PBEsol": 0.03}, "spin_in_its_sphere_in_HSE06": {"s": 0.004, "p": 0.021}, "isotropic_a_MHz": {"HSE06": 11.3, "DD-PBE0": 11.0, "r²SCAN": 12.4, "PBEsol": 9.93}, "core's_part_of_a_in_HSE06_MHz": -2.05, "axial_b_MHz": {"HSE06": 2.14, "DD-PBE0": 2.14, "r²SCAN": 2.25, "PBEsol": 2.08}, "principal_values_in_HSE06_MHz": [15.6, 9.24, 9.09], "axis_of_b_in_HSE06": "0.52 0.61 -0.61"}, {"nucleus": "¹³C", "count": 3, "place_Å": "-2.67 0.87 -2.67", "from_the_nearest_atom_with_the_most_spin_Å": 1.49, "neighbours": "4 C at 1.49 to 1.55 Å", "spin_on_each_atom": {"HSE06": -0.004, "DD-PBE0": -0.002, "r²SCAN": -0.004, "PBEsol": 0.004}, "spin_in_its_sphere_in_HSE06": {"s": -0.003, "p": -0.008}, "isotropic_a_MHz": {"HSE06": -8.33, "DD-PBE0": -7.57, "r²SCAN": -8.09, "PBEsol": -5.79}, "core's_part_of_a_in_HSE06_MHz": 0.66, "axial_b_MHz": {"HSE06": 0.73, "DD-PBE0": 0.75, "r²SCAN": 0.76, "PBEsol": 0.8}, "principal_values_in_HSE06_MHz": [-9.31, -8.8, -6.87], "axis_of_b_in_HSE06": "0.69 0.22 0.69"}, {"nucleus": "¹³C", "count": 6, "place_Å": "-2.68 0.88 0.92", "from_the_nearest_atom_with_the_most_spin_Å": 1.51, "neighbours": "4 C at 1.51 to 1.55 Å", "spin_on_each_atom": {"HSE06": 0.01, "DD-PBE0": 0.012, "r²SCAN": 0.01, "PBEsol": 0.016}, "spin_in_its_sphere_in_HSE06": {"s": -0.001, "p": 0.001}, "isotropic_a_MHz": {"HSE06": -5.13, "DD-PBE0": -4.64, "r²SCAN": -4.64, "PBEsol": -3.59}, "core's_part_of_a_in_HSE06_MHz": -0.31, "axial_b_MHz": {"HSE06": 1.42, "DD-PBE0": 1.44, "r²SCAN": 1.51, "PBEsol": 1.42}, "principal_values_in_HSE06_MHz": [-6.95, -6.16, -2.29], "axis_of_b_in_HSE06": "-0.65 -0.20 0.73"}, {"nucleus": "¹³C", "count": 3, "place_Å": "-3.55 1.76 -1.76", "from_the_nearest_atom_with_the_most_spin_Å": 2.52, "neighbours": "4 C at 1.54 to 1.55 Å", "spin_on_each_atom": {"HSE06": 0.01, "DD-PBE0": 0.01, "r²SCAN": 0.011, "PBEsol": 0.01}, "spin_in_its_sphere_in_HSE06": {"s": 0.001, "p": 0.008}, "isotropic_a_MHz": {"HSE06": 2.94, "DD-PBE0": 2.79, "r²SCAN": 3.35, "PBEsol": 2.38}, "core's_part_of_a_in_HSE06_MHz": -0.83, "axial_b_MHz": {"HSE06": -0.61, "DD-PBE0": -0.6, "r²SCAN": -0.62, "PBEsol": -0.58}, "principal_values_in_HSE06_MHz": [3.69, 3.4, 1.72], "axis_of_b_in_HSE06": "0.38 0.65 -0.65"}], "zero_field_splitting": {"about": "It's for H = D(Sz² − S(S+1)/3) + E(Sx² − Sy²), and has only the electrons' magnetic dipole interaction, in one spin-polarised determinant. That leaves out spin–orbit coupling, which matters beside heavier atoms, or where two spins share one atom or a diatomic. It isn't corrected for spin contamination, which can change it by tens of per cent. A D or an E under about 150 MHz can be wholly the supercell's, and where E is near D/3, D's sign means little. Unless symmetry makes it zero, a small E beside a large D is rough, and is given only as a bound. It missed its check against 8 measured centres in diamond, SiC and h-BN: HSE06's median error in D's size was 42%, with 6 too large, and PBEsol's was 23%.", "D_MHz": {"HSE06": 2484, "DD-PBE0": 2381, "r²SCAN": 2308, "PBEsol": 2075}, "size_of_E_MHz": {"HSE06": 0, "DD-PBE0": 0, "r²SCAN": 0, "PBEsol": 0}, "axis_in_HSE06": "0.58 -0.58 0.58"}, "agreement_between_methods": {"about": "Each is against HSE06. The overlap is 1 − Σ|s − s′|/Σ(|s| + |s′|) over all atoms, and is 1 where their spins are the same. The counts and the mean are over the shells above that have a principal value of 5 MHz or more in HSE06, and the mean is of the changes' sizes, in the principal value whose axis lies nearest to that of HSE06's largest.", "DD-PBE0": {"overlap_of_the_atoms'_spins": 0.98, "shells_with_the_same_sign_of_a": "6 of 6", "same_strongest_shell": true, "mean_change_in_the_largest_principal_value_percent": 6}, "r²SCAN": {"overlap_of_the_atoms'_spins": 0.96, "shells_with_the_same_sign_of_a": "6 of 6", "same_strongest_shell": true, "mean_change_in_the_largest_principal_value_percent": 9}, "PBEsol": {"overlap_of_the_atoms'_spins": 0.91, "shells_with_the_same_sign_of_a": "6 of 6", "same_strongest_shell": true, "mean_change_in_the_largest_principal_value_percent": 23}}, "host_crystal": {"space_group": "Fd-3m", "primitive_cell_Å": ["0.0000 1.7799 -1.7799", "-1.7799 -1.7799 0.0000", "0.0000 1.7799 1.7799"], "supercell_matrix": [[-3, 0, 3], [-3, 0, -3], [-3, -6, -3]], "nearest_image_Å": 10.7}, "run_times": ["a rough start in PBEsol or PBEsol+U, an HSE06 relaxation, and the couplings in HSE06 and then in the three other methods, in VASP (216 atoms): 4,463 s on 16 vCPUs (Intel Xeon)."]}